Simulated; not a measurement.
{"formula": "Sr3Ni4Sb4", "space_group": "I-43m", "property": "plasma frequency and Fermi velocity", "method": {"name": "r²SCAN", "program": "The DFT code and BoltzTraP2 26.3.1", "known_error": "In our tests on 28 metals, its plasma frequencies missed the measured ones by 13% in the median and were mostly too high, most of all in the magnets Fe and FeSn, at 1.7 and 2.6 times the measured."}, "notes": ["BoltzTraP2 interpolated the bands from 47 irreducible k-points. The sums over the Fermi surface are at 300 K, without spin–orbit coupling. The plasma frequency is Drude's, unscreened. All electrons are taken to have one mean free path λ, which isn't calculated. Correlations that make electrons heavier are left out."], "structure": {"cell": {"a": 7.934}, "sites": [["Sr", "6b", 0, 0.5, 0.5], ["Ni", "8c", 0.13, 0.13, 0.13], ["Sb", "8c", 0.3134, 0.3134, 0.3134]], "relaxed_in": "r²SCAN", "starting_structure": "a calculated one from the Alexandria database"}, "values": {"plasma_frequency_eV": 2.61, "rms_fermi_velocity_1e5_m_per_s": 3.14, "resistivity_times_mean_free_path_1e-16_ohm_m2": 24.6}, "ground_state": {"method": "r²SCAN", "program": "dft", "energy_above_hull_meV_per_atom": 98, "magnetic_order": "none"}, "notes_on_the_results": {"notes": ["On their own k-mesh, these sums have 0.60 states per eV and atom at the Fermi level."]}, "run_times": {"this_property": ["r²SCAN single point with band energies, 2 runs (11 atoms, 6×6×6 k-mesh): 38 s (bands at 20 k-points) and 46 s (bands at 47 k-points) on 4 vCPUs (Intel Xeon).", "r²SCAN single point with band energies (11 atoms, 6×6×6 k-mesh, bands at 320 k-points): 99 s on 16 vCPUs (Intel Xeon).", "BoltzTraP2, band interpolation and Boltzmann transport, 2 runs (11 atoms, 6 bands): 4 s (20 irreducible k-points) and 4 s (47 irreducible k-points) on 4 vCPUs (AMD EPYC).", "Together these used 33 vCPU-minutes."]}}